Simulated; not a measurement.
{"formula": "La3Y2Au3", "space_group": "Immm", "property": "Mössbauer parameters", "of": {"nucleus": "197Au"}, "method": {"name": "r²SCAN", "program": "dft", "known_error": "Those of linear gold(I) were 11 to 38% too small, and those of square-planar gold(III) up to 1.9 mm/s off, most of all where the measured one is near zero."}, "notes": ["Spin–orbit coupling is left out, which can move the gradients at and beside Au. In our tests it moved some heavy elements' by next to nothing, and Bi's in Bi₂Se₃ by over half.", "Where the asymmetry is near 1, the signs and Vzz's axis say little.", "The line was fitted to shifts from −1.47 to +2.45 mm/s, so one outside that range may be further off."], "structure": {"cell": {"a": 3.76, "b": 5.402, "c": 22.314}, "sites": [["La", "2a", 0, 0, 0], ["La", "4j", 0.5, 0, 0.3834], ["Y", "4i", 0, 0, 0.2278], ["Au", "2c", 0.5, 0.5, 0], ["Au", "4j", 0.5, 0, 0.1252]], "relaxed_in": "r²SCAN", "starting_structure": "a calculated one from the Alexandria database"}, "values": {"sites": {"Au1": {"isomer_shift_mm_per_s": null, "quadrupole_splitting_mm_per_s": 0.7, "Vzz_1e21_V_per_m2": 6.63, "asymmetry": 0.06, "Vzz_axis": "along c"}, "Au2": {"isomer_shift_mm_per_s": null, "quadrupole_splitting_mm_per_s": 0.98, "Vzz_1e21_V_per_m2": 8.16, "asymmetry": 0.92, "Vzz_axis": "along a"}}}, "ground_state": {"method": "r²SCAN", "program": "dft", "energy_above_hull_meV_per_atom": 92, "magnetic_order": "none"}, "notes_on_the_results": {"notes": ["The parameters are for atoms at rest. Velocities are for the γ ray of 77.3 keV. The splitting has the sign of eQVzz, for the ground level's tabulated quadrupole moment Q of +547 mb (Stone, IAEA, INDC(NDS)-0833, 2021). A site's number counts its element's sites in the structure's order.", "At Au1 the isomer shift comes out as +6.95 mm/s.", "At Au2 the isomer shift comes out as +6.61 mm/s.", "By Löwdin's projections in the DFT code, Au1's d orbitals hold 9.60 electrons, and dxy + dx²−y² − (dxz + dyz)/2 − dz² is +0.01, with z along the axis of Vzz; Au2's d orbitals hold 9.58 electrons, and dxy + dx²−y² − (dxz + dyz)/2 − dz² is 0.00, with z along the axis of Vzz. These counts move charge from anions to cations, so they compare only between sites with like neighbours, and to about 0.03 electron. A positive imbalance makes Vzz more positive, but uneven p orbitals, which aren't counted, often outweigh it.", "The isomer shift is against a source in Pt, from the density at the nucleus by a straight line that is fitted to the measured shifts of 12 sites. It misses those by nearly a fifth of their range, so the shift isn't given as a value."]}, "run_times": {"this_property": ["r²SCAN single point with electric field gradients (8 atoms, 1,875 k-points): 92 s on 4 vCPUs (Intel Xeon).", "r²SCAN single point with electric field gradients on a coarser k-mesh as a check (8 atoms, 768 k-points): 1.8 min on 4 vCPUs (Intel Xeon).", "r²SCAN single point (8 atoms, 405 k-points): 39 s on 4 vCPUs (AMD EPYC).", "Together these used 16 vCPU-minutes."]}}